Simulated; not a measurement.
{"material": "amorphous Ba₀.₉Ga₀.₁O₁.₀₅ on 4H-SiC", "family": "amorphous insulators on GaN and silicon carbide", "design": {"channel": "4H-SiC", "host": "Ba", "guest": "Ga", "share": 0.1, "nitrogen": 0}, "what": "band alignment of amorphous Ba₀.₉Ga₀.₁O₁.₀₅ on 4H-SiC(0001)", "method": "The line-up is the mean of 10 stacks in r²SCAN, and the insulator's edges are the median of 6 vibrating cells in dielectric-dependent PBE0. All were quenched with the learned potential PET-MAD. The channel's edges are HSE06's, with spin–orbit coupling. The code is our DFT code, but for the channel's lattice and spin–orbit shift and the permittivity, which are VASP's. The interfaces are abrupt, with no interlayer. A stack has a gap if r²SCAN gives it over 0.3 eV at its one k-point. The others are averaged in, and the barriers are unsound if they are the majority. The optical permittivity is from r²SCAN in VASP.", "check_against_measurements": {"summary": "Barriers for holes were compared with 18 photoemission values from three groups, mostly of simple oxides on GaN. A change of insulator within one group's values was 0.63 eV off, against 1.03 eV for predicting no change, but among the metal oxides alone it was hardly better than predicting no change. Barriers for electrons failed the same check (1.6 eV off, no better than no change), and oxynitrides, the interface's own dipole and the other properties are unchecked.", "properties": {"barrier for holes": {"bar": "missed, with an error in a change of 0.63 eV, where 0.5 was allowed and predicting no change gives 1.03", "least_change_taken_as_resolved": "0.65 eV"}}, "failed": {"barrier for electrons": "an error in a change of 1.63 eV, against a bar of 0.50 and 1.60 for predicting no change"}}, "known_limit": "Against 12 measured cases on GaN and SiC, ten of this method's conduction edges were within about 0.8 eV, as often high as low. MgO's was about 3 eV too low, and that of an oxide of Al and Ti 1.5 eV too high. So a change in the barrier for electrons between insulators was no better than predicting none.", "caveats": ["By our own rule, a cell is partly crystallised if its cations' strongest Bragg peak is over half a perfect crystal's. Glassy ones have 0.15 to 0.4 of it, and some lie between.", "The hybrid's gaps of these glasses can miss those of real films by about 2 eV either way. Silica's is 9.9 eV against a measured 8.9 (Afanas'ev and Stesmans, 2000), and MgO's barriers on GaN are 2.3 eV for holes and 0.1 for electrons, against a measured 1.2 and 2.8 (Supardan and colleagues, 2019)."], "percent_of_stacks_with_a_gap": 90.0, "channel_gap_ev": 3.137, "values": {"electron_barrier_ev": -0.254, "hole_barrier_ev": 1.056, "insulator_gap_ev": 3.939}, "standard_errors_of_sampling": {"electron_barrier_ev": 0.283, "hole_barrier_ev": 0.255, "insulator_gap_ev": 0.108}, "partly_crystallised_but_counted_with_the_rest": {"stacks": "0 of 10", "cells_of_the_glass": "0 of 6"}, "definitions": "The barrier for holes is the channel's valence edge less the insulator's, and that for electrons is the insulator's conduction edge less the channel's. By our own rule, the glass's valence edge passes over one filled level for every 20 anions, which in oxides usually puts it 0.2 to 0.7 eV under the highest, and with nitrogen can put it further. Its conduction edge passes over up to as many empty levels that are spread over fewer than ten atoms.", "run_times": ["r²SCAN and HSE06 on the channel's crystal in our DFT code (8 atoms): 8 s on 16 vCPUs (Intel Xeon).", "melt, quench and vibrations of the glass with PET-MAD, 6 runs (92 atoms): 1,578 to 1,621 s each on 4 vCPUs (AMD EPYC).", "r²SCAN relaxation of the glass in our DFT code, 6 runs (92 atoms): 370 to 1,629 s each on 16 vCPUs (Intel Xeon).", "levels of the glass in our DFT code, once with HSE06 and twice with dielectric-dependent PBE0, 6 runs (92 atoms): 443 to 630 s each on 16 vCPUs (Intel Xeon).", "melt and quench of the insulator on the channel with PET-MAD, 10 runs (264 atoms): 776 to 1,797 s each on 16 vCPUs (AMD EPYC, Intel Xeon).", "r²SCAN relaxation of the stack in our DFT code, 10 runs (360 atoms): 329 to 662 s each on 16 vCPUs (Intel Xeon)."]}